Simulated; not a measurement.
{"step": "CH3CHCH* → CH3CCH* + H*", "face": "Mo(110)", "about": "Part of a network of reactions for the thermal atomic layer deposition of Mo on itself. The slab was cut from the crystal at rev-vdW-DF2's lattice (a = 3.149 Å), and is 6.7 Å thick, with its lowest 50% of atoms held. In rev-vdW-DF2's tests of this slab with Cl, CO and an adatom, a finer k-mesh than the energies' moved an energy of adsorption by up to 0.03 eV (1.5%), a wider cell (where the site was the same) by 0.02 eV (0.8%), and more held layers by 0.02 eV (0.9%), where the percentages are of those energies' mean size. ", "method": "Plane-wave PAW DFT in our DFT code. rev-vdW-DF2 made the structures and vibrations, from starts that learned potentials proposed, and r²SCAN+rVV10, optB88-vdW and RPBE are single points on those structures. optB88-vdW is close kin to rev-vdW-DF2, so their agreement shows little, and RPBE has no dispersion, so it binds large fragments too weakly. A star marks what is adsorbed. Each fragment is alone in its cell on a clean face, where a film that grows is crowded and rough. Energies are electronic, with no zero-point energy unless they say so. The slab is Mo64, with its lowest 32 atoms held, in a cell of 1.12 nm² by 22.5 Å, with a dipole correction. Its k-mesh is 2×2 shifted for structures and 3×3 for energies, which are extrapolated from a Gaussian smearing of 0.2 eV. Each energy had a search for lower electronic states. rev-vdW-DF2's also tested for a magnet, and the other methods have spin only where it found one. Wavenumbers are with the slab held still, so by the reduced mass the stretch of a bond to one of its atoms is too low, by up to about half where that atom is much the lighter. Reactants and products are each at their lowest found, and apart, from runs that aren't among those timed here. Atoms count as bonded within 1.22 times the sum of their covalent radii plus 0.1 Å, and hollows of different stacking aren't told apart.", "search": "The learned potential PET-MAD began 18 scans and 40 guesses with the bonds half made, and refined the lowest, which it also tried at 24 other places. Another learned potential climbed from 32 copies of the lowest tops. DFT tried 2 of the lowest paths, and a lower one may exist. Moves between sites and conformers are taken to be faster than the step. One calculator jumped between all these structures, which is the likely cause of any warning on its trajectory's energy.", "known_errors": ["Against 15 barriers of small molecules on Ru, Rh, Ir and NiAl, derived from measurements (three are those of functionals that match molecular beams, one of them RPBE), the mean absolute error was 0.41 eV (46% of the mean size) in rev-vdW-DF2, 0.50 (55%) in r²SCAN+rVV10, 0.35 (39%) in optB88-vdW and 0.16 (18%) in RPBE. On average rev-vdW-DF2 put the 7 from the gas 0.56 eV (77%) too low, the 5 splittings on the surface 0.29 eV (31%) too low and the 3 recombinations 0.28 eV (22%) too high. In rev-vdW-DF2, 29 differences between them of over 0.2 eV (0.87 on average) were 58% off, and 86% had the right sign. So rev-vdW-DF2 missed our pass mark (0.2 eV and 25%, with differences under 50% off and 85% right in sign). RPBE met it. Trends between faces are barely tested. No measured case had a halogen, a precursor or a large ligand, or was on Mo or a silicide.", "A random 162 steps were searched again on PET-MAD alone, about three times as hard and from another seed. In rev-vdW-DF2 its top was over 0.1 eV lower (about 14% of a typical barrier) in 24, and that much higher in 11. Only 10 of the lower ones were converged saddles that lead to the products, and those were at most 0.5 eV lower.", "As a test of the program alone, VASP made r²SCAN+rVV10 single points on the same structures for 1099 steps of smaller fragments without spin. Its barriers differed from our DFT code's by a mean 0.004 eV (0.6% of their mean size), and by at most 0.03."], "outcome": "On the lowest proposed path DFT found no saddle, and its start relaxed straight to the products. The top is no stationary point: DFT relaxed it with its reacting coordinates held where PET-MAD's path was highest, and with springs on any other bond within the adsorbate that was about to part.", "top_above_the_reactants_eV": {"rev-vdW-DF2": -0.05, "r²SCAN+rVV10": -0.09, "optB88-vdW": -0.01, "RPBE": -0.03, "range": "0.08 eV, of values near zero (0.08 eV without RPBE)"}, "reaction_energy_eV": {"rev-vdW-DF2": -1.19, "r²SCAN+rVV10": -1.3, "optB88-vdW": -1.16, "RPBE": -1.14, "range": "0.16 eV, 13% of their mean size (0.14 eV without RPBE)", "signs": "agree"}, "rates": {"about": "By transition-state theory, at kT/h over the highest in free energy of the top and the two sides, with no tunnelling, diffusion or count of equivalent paths. Where two fragments meet, a constant is per site, and is to be multiplied by both coverages. The adsorbate's atoms vibrate harmonically on a rigid slab, with imaginary modes and those under 50 cm⁻¹ raised to that, which understates the entropy of what is loosely bound.", "°C": [200, 300, 400], "forward": "In every method its free energy only falls, so it's at the theory's ceiling of kT/h, about 1e13 per s.", "backward": {"rev-vdW-DF2_zero_point_change_to_the_top_eV": 0.0, "rev-vdW-DF2_prefactor_over_the_top_at_300_°C_per_s": "5.5e+12", "log10_rate_constant_per_s": {"rev-vdW-DF2": [-0.2, 2.3, 4.0], "r²SCAN+rVV10": [-1.4, 1.2, 3.1], "optB88-vdW": [0.1, 2.5, 4.2], "RPBE": [0.4, 2.7, 4.3], "range": [1.8, 1.5, 1.2], "range_without_RPBE": [1.5, 1.3, 1.1]}}}, "in_rev-vdW-DF2": {"apart": {"CH3CHCH*": "C to 3 Mo; C to 2 Mo; H to 1 Mo", "CH3CCH*": "C to 3 Mo (×2)", "H*": "H to 3 Mo"}, "along_the_path": {"top": {"eV_against_the_top_on_the_structures_mesh": 0.0, "parting_C3–H4_Å": 1.35, "bonded": "C to 3 Mo (×2); H to 2 Mo"}, "after": {"eV_against_the_top_on_the_structures_mesh": -1.19, "parting_C3–H4_Å": 3.2, "bonded": "C to 3 Mo (×2); H to 3 Mo"}}, "at_the_top": {"bonds_to_the_slab_Å": {"C1–Mo(s)": [2.15, 2.26, 2.29], "C3–Mo(s)": [2.29, 2.33, 2.42], "H4–Mo(s)": [1.94, 2.05]}, "own_bonds_Å": {"C1–H2": 1.11, "C1–C3": 1.45, "C3–H4": 1.35, "C3–C5": 1.53, "C5–H6": 1.1, "C5–H7": 1.1, "C5–H8": 1.1}, "bader_charge_e": -1.11, "bader_charges_e": {"C1": -0.66, "H2": 0.05, "C3": -0.44, "H4": -0.14, "C5": 0.03, "H6": 0.01, "H7": 0.01, "H8": 0.02}, "work_function_eV": {"clean": 4.84, "with_it": 4.39}, "d_band_centre_of_the_bonded_atoms_when_clean_eV": -0.21, "largest_move_of_a_slab_atom_Å": 0.11, "wavenumbers_cm-1": "177i 139 164 225 311 328 362 501 603 734 870 930 978 1002 1106 1166 1344 1400 1421 1426 2906 2926 2997 3013", "structure_Å": "C1 0.00 0.00 1.55; H2 -0.46 0.35 2.49; C3 1.19 -0.82 1.70; H4 1.00 -2.13 1.41; C5 1.79 -0.95 3.10; H6 2.67 -1.61 3.11; H7 1.05 -1.33 3.82; H8 2.11 0.05 3.42; Mo(s) -1.27 0.87 0.04; Mo(s) -0.38 -1.73 0.09; Mo(s) 1.50 0.82 0.07; Mo(s) 2.48 -1.74 0.05"}}, "notes": ["In rev-vdW-DF2, r²SCAN+rVV10 the top lies below the reactants or the products, so the barrier is only the rise to the higher of those."], "run_times": ["a search for a fragment's poses with the learned potential PET-MAD (72 atoms): 157 s on 16 vCPUs (AMD EPYC).", "a search for a step's saddles with the learned potential PET-MAD (72 atoms): 527 s on 16 vCPUs (AMD EPYC).", "rev-vdW-DF2 search for a saddle and its ends in our DFT code, with the learned potential PET-MAD choosing the steps, 2 runs (72 atoms): 85 to 592 s each on 16 vCPUs (AMD EPYC).", "rev-vdW-DF2 relaxation of a slab in our DFT code (64 atoms): 29 s on 16 vCPUs (AMD EPYC).", "rev-vdW-DF2 single point on a slab in our DFT code, with a search for lower electronic states, 3 runs (64 to 72 atoms): 19 to 242 s each on 16 vCPUs (AMD EPYC).", "r²SCAN+rVV10 single point on a slab in our DFT code, with a search for lower electronic states, 2 runs (64 to 72 atoms): 103 to 123 s each on 16 vCPUs (AMD EPYC).", "optB88-vdW single point on a slab in our DFT code, with a search for lower electronic states, 2 runs (64 to 72 atoms): 37 to 46 s each on 16 vCPUs (AMD EPYC).", "RPBE single point on a slab in our DFT code, with a search for lower electronic states, 2 runs (64 to 72 atoms): 32 to 33 s each on 16 vCPUs (AMD EPYC).", "searches for saddles and their ends with a learned potential, and not DFT (72 atoms): 27 s on one shared H100.", "rev-vdW-DF2 force constants of an adsorbate by finite differences in our DFT code, 2 runs (72 atoms): 292 to 306 s each on 16 vCPUs (AMD EPYC)."]}